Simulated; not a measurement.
{"material": "amorphous As₂₆Ge₂₆Ga₁₇Se₃₁", "nominal_atomic_percent": {"As": 26.0, "Ga": 17.0, "Ge": 26.0, "Se": 31.0}, "how_its_cells_were_made": "A learned potential (a NEP) cooled 6 melts of about 100 atoms (starting temperature 1200 K) at 0.7 K/ps, under 0.3 GPa, and another, PET-MAD, annealed them. VASP, in r²SCAN+rVV10 without spin, then relaxed each glass's atoms and volume at 0 K. The melts were cooled under a load, which was chosen to bring six trial glasses near their measured densities. So fast a quench leaves more disorder than a real glass has, and the composition may really crystallise or unmix.", "cells": 6, "density": {"method": "The volume that VASP's r²SCAN+rVV10 gave after the learned potential's quench.", "known_error": "It was about 4% under the measured density in 32 chalcogenide glasses and films.", "g_per_cm3": 4.91}, "thermal_conductivity": {"method": "Calculated by the harmonic theory of Allen and Feldman, in r²SCAN+rVV10 without spin, by our plane-wave PAW DFT code. That relaxed each cell's atoms again at its volume, to 0.003 eV/Å, and found its force constants by perturbation theory, at 420 eV and Γ. They were interpolated to 4×4×4 wavevectors, with the long-ranged forces of the Born charges. Those forces are left out in cells 1, 2, 3 and 5, and the levels there are smeared by 0.05 eV. A mode's diffusivity sums its couplings to the others by the heat flux, and we gave that sum's delta function a Gaussian's standard deviation of 0.49 to 0.53 meV, which is four spacings of the lower half of the modes. The modes have Bose–Einstein statistics, and the structure is frozen at every temperature. Anharmonicity, the long free paths of sound waves, any electrons' heat and a film's interfaces are left out.", "known_error": "It usually reads low, and it failed its check on changes. For about 35 chalcogenide glasses and films at room temperature, it gave a median of about 0.75 of the measured value, and 0.6 to 1.15 for eight in ten. Most bulk selenides read about 0.7, as did Ge₂Sb₂Te₅, the best-measured film, while one laboratory's films and two Te-rich glasses mostly read high. It followed the changes among bulk Ge–Ga–Se glasses, but among like tellurides it did worse than assuming none. Other temperatures are unchecked, and many such glasses soften or crystallise below 600 K.", "numerical_tests": "In tests on about ten chalcogenide cells, another k-point moved the value at 300 K by up to 4%, and the recommended 500 eV by about 1% at most. Leaving out the Born charges' forces lowered it by 2 to 6%. VASP's force constants, with our own sum, gave 7% more in one cell. Twice the atoms moved GeSe₂'s by −1 ± 3%.", "at_300_k_w_per_m_k": 0.231, "its_standard_error_over_the_cells": 0.004, "by_cell_at_300_k_w_per_m_k": {"1": 0.229, "2": 0.232, "3": 0.226, "4": 0.248, "5": 0.22, "6": 0.232}, "thermal_diffusivity_at_300_k_mm2_per_s": 0.149, "by_temperature_w_per_m_k": {"100 K": 0.199, "150 K": 0.217, "200 K": 0.225, "250 K": 0.229, "300 K": 0.231, "400 K": 0.233, "500 K": 0.234, "600 K": 0.235}, "notes_on_the_results": {"cautions": ["Cell 5: Its response to a field was very uneven, or off by over 10% by the program's estimate, so it was run again without the field."]}}, "minimum_thermal_conductivity": {"method": "Cahill and Pohl's formula, for comparison, with the speeds of sound from Voigt's averages of VASP's r²SCAN+rVV10 elastic constants. For those a learned potential proposed how the ions follow a strain.", "known_error": "It reads high. For about 35 chalcogenides, the value at 300 K was a median 1.3 times the measured one, and 1.1 to 2.1 for eight in ten. Such cells' Young's moduli average about 14% under the measured ones, so the speeds are probably a little low.", "longitudinal_and_transverse_speeds_km_per_s": [3.34, 1.89], "at_300_k_w_per_m_k": 0.44, "at_high_temperature_w_per_m_k": 0.46}, "thermodynamics": {"method": "Our harmonic sums over the same r²SCAN+rVV10 modes of our DFT code, at constant volume.", "known_error": "They weren't checked against measurements. They leave out anharmonicity, expansion, the glass transition and the configurational entropy.", "heat_capacity_j_per_g_k": {"100 K": 0.221, "150 K": 0.271, "200 K": 0.295, "250 K": 0.308, "300 K": 0.316, "400 K": 0.323, "500 K": 0.327, "600 K": 0.329}, "vibrational_entropy_at_300_k_j_per_k_and_mole_of_atoms": 37.3, "zero_point_energy_mev_per_atom": 28.8}, "vibrations": {"method": "Our sums over the same harmonic r²SCAN+rVV10 modes and Allen–Feldman diffusivities of our DFT code, with the cells pooled. A participation ratio is 1 where all atoms share a mode's energy equally.", "known_error": "They weren't checked against measurements. In four cells of various glasses, VASP's wavenumbers agreed within about 5 cm⁻¹ (root mean square). So small a cell describes the lowest band poorly, and overstates a localised mode's participation ratio.", "columns": ["per cent of the modes", "their mean diffusivity in mm²/s", "per cent of the conductivity at 300 K", "their mean participation ratio at Γ", "per cent of the infrared intensity at Γ, by the Born charges of cells 4 and 6"], "by_wavenumber_per_cm": {"0 to 20": [0.5, 1.51, 5.1, null, 0.0], "20 to 40": [4.2, 0.451, 13.3, 0.4, 1.1], "40 to 60": [8.2, 0.316, 18.4, 0.49, 2.0], "60 to 80": [11.0, 0.249, 19.3, 0.51, 3.7], "80 to 100": [10.8, 0.205, 15.5, 0.53, 3.2], "100 to 120": [8.0, 0.154, 8.5, 0.48, 3.5], "120 to 140": [4.5, 0.095, 2.9, 0.35, 3.1], "140 to 160": [4.3, 0.085, 2.5, 0.29, 3.4], "160 to 180": [5.7, 0.077, 3.0, 0.29, 4.8], "180 to 200": [6.3, 0.062, 2.6, 0.28, 10.4], "200 to 220": [7.5, 0.051, 2.5, 0.25, 14.9], "220 to 240": [8.9, 0.045, 2.5, 0.26, 15.1], "240 to 260": [8.7, 0.039, 2.2, 0.24, 13.9], "260 to 280": [7.6, 0.031, 1.5, 0.18, 14.6], "280 to 300": [3.2, 0.013, 0.2, 0.08, 5.8], "300 to 320": [0.6, 0.004, 0.0, 0.04, 0.5]}}, "run_times": ["r²SCAN+rVV10 relaxation, perturbation theory and Allen–Feldman sums in our DFT code, 4 runs (97 to 103 atoms): 2,823 to 3,500 s each on 16 vCPUs (AMD EPYC).", "r²SCAN+rVV10 relaxation, perturbation theory with a field and Allen–Feldman sums in our DFT code, 3 runs (97 to 103 atoms): 2,659 to 3,372 s each on 16 vCPUs (AMD EPYC)."]}